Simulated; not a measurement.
{"formula": "BaCaPd2As2", "space_group": "P-3m1", "property": "plasma frequency and Fermi velocity", "method": {"name": "r²SCAN", "program": "The DFT code and BoltzTraP2 26.3.1", "known_error": "In our tests on 28 metals, its plasma frequencies missed the measured ones by 13% in the median and were mostly too high, most of all in the magnets Fe and FeSn, at 1.7 and 2.6 times the measured."}, "notes": ["BoltzTraP2 interpolated the bands from 192 irreducible k-points. The sums over the Fermi surface are at 300 K, without spin–orbit coupling. The plasma frequency is Drude's, unscreened. All electrons are taken to have one mean free path λ, which isn't calculated. Correlations that make electrons heavier are left out."], "values": {"plasma_frequency_eV": 4.68, "rms_fermi_velocity_1e5_m_per_s": 5.55, "resistivity_times_mean_free_path_1e-16_ohm_m2": 15.3, "lowest_plasma_frequency_eV": 1.75, "highest_plasma_frequency_eV": 5.59, "resistivity_times_mean_free_path_along_best_axis_1e-16_ohm_m2": 11.8, "resistivity_times_mean_free_path_along_worst_axis_1e-16_ohm_m2": 36.5}, "structure": {"cell": {"a": 4.294, "c": 8.896}, "sites": [["Ba", "1a", 0, 0, 0], ["Ca", "1b", 0, 0, 0.5], ["Pd", "2d", "1/3", "2/3", 0.2757], ["As", "2d", "1/3", "2/3", 0.7308]], "relaxed_in": "r²SCAN", "starting_structure": "a calculated one from the Alexandria database"}, "ground_state": {"method": "r²SCAN", "program": "dft", "energy_above_hull_meV_per_atom": 7, "magnetic_order": "none"}, "notes_on_the_results": {"notes": ["The plasma frequency is 5.59 eV in the ab plane and 1.75 along c, with a root mean square of 4.68. On their own k-mesh, these sums have 0.64 states per eV and atom at the Fermi level.", "The resistivity times λ is 11.8 × 10⁻¹⁶ Ω m² in the ab plane and 36.5 along c, with a harmonic mean of 15.3."]}, "run_times": {"this_property": ["r²SCAN single point with band energies, 2 runs (6 atoms, 405 k-points): 14 s (bands at 69 k-points) and 17 s (bands at 192 k-points) on 4 vCPUs (AMD EPYC).", "r²SCAN single point with band energies (6 atoms, 405 k-points, bands at 320 k-points): 12 s on 16 vCPUs (AMD EPYC).", "BoltzTraP2, band interpolation and Boltzmann transport, 2 runs (6 atoms, 4 bands): 7 s (69 irreducible k-points) and 7 s (192 irreducible k-points) on 4 vCPUs (AMD EPYC).", "Together these used 6.2 vCPU-minutes."]}}